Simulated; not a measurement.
{"material": "amorphous SiO₂/largely crystalline HfO₂ with an oxide layer of 75% B and 25% Sm", "family": "dipole layers between amorphous silica and largely crystalline hafnia", "design": {"dopant": "Sm", "codopant": "B", "share": 75}, "added_cations_1e14_per_cm2": {"B": 5.44, "Sm": 1.81}, "method": "Learned potentials made this structure. NEP89 quenched the two films, and PET-MAD relaxed them, and then, with every mass set to 25 u, melted the middle of the stack at 5000 K, held it at 3200 K for 4.5 ps, cooled it to 1400 K in 9 ps and then to 100 K, and relaxed it. r²SCAN in our DFT code at 500 eV (PAW, Γ point, dipole correction) then relaxed it for up to 12 steps, towards 0.12 eV/Å. Atoms tagged 0 stayed where the potentials put them, and those tagged 2 moved as one body. The undoped stacks' and crystalline oxides' values were calculated beforehand in our DFT code, with the same PAW files. A threshold shift is the vacuum step of a blank, which is the same stack with a layer of HfO₂, less this stack's. The learned potential is poor for open 4f shells, so it melted Y in place of Sm, and only the DFT relaxation tells the two apart. There Sm is trivalent, with its 4f electrons held in the core, so their levels are left out of the gap.", "check_against_measurements": "This method missed its check: for six elements, differences between mean shifts were 0.32 V off, where 0.25 was allowed and predicting no change gives 0.44. That supports a large change's direction, and not its size. The other quantities are unchecked. No measured shift was compared for B. No measured shift was compared for Sm.", "limits": "There is no silicon channel, gate metal or fixed charge, and the layer was put at the interface by hand. The potentials have no explicit long-range electrostatics. PET-MAD's energies favour large dipoles more than r²SCAN's do, so it probably exaggerates differences between layers. The slab's free faces can set its gap. The melt's height is fixed by an assumed volume for each oxide, which the added thickness mostly repeats.", "note": "This is one small glass. Its step scatters from glass to glass by 0.6 to 1.2 V, depending on the layer, so only the mean of many is a prediction. A state's shares are as our DFT code divides it among the atoms, and another division would give other shares.", "caution": "Some of these results are doubtful; see the notes after them.", "zero_of_the_shifts": "The blank only adds HfO₂ to HfO₂, which should shift nothing, yet its vacuum step lies 0.26 ± 0.05 V from that of the stack with no layer, for an unknown cause. So the zero of these shifts is unsure by about that much, and those from the blank were mostly more negative than the measured ones. This layer's mean shift is negative from the blank and positive from the stack with no layer, so the calculation doesn't show which way it moves a threshold.", "threshold_shift_of_all_cells_V": {"mean": -0.208, "standard_error": 0.078, "cells": 127, "mean_from_the_stack_with_no_layer": 0.052}, "r2SCAN": {"vacuum_step_hafnia_less_silica_eV": 0.226, "slab_gap_eV": 3.548, "highest_filled_state_shares": {"O": 0.95, "Si": 0.0, "Hf": 0.05, "Sm": 0.0, "B": 0.0}, "lowest_empty_state_shares": {"O": 0.72, "Si": 0.26, "Hf": 0.0, "Sm": 0.01, "B": 0.01}, "threshold_shift_V": -1.577, "largest_force_left_eV_per_angstrom": 0.119, "dopants": {"B": {"effective_coordination_number": 2.94, "oxygen_bond_angstrom": 1.371, "share_of_its_oxygens_on_Si": 0.11, "share_of_its_oxygens_on_Hf": 0.89}, "Sm": {"effective_coordination_number": 5.24, "oxygen_bond_angstrom": 2.3, "share_of_its_oxygens_on_Si": 0.09, "share_of_its_oxygens_on_Hf": 0.91}}, "Si_O_Si_bridges": 47, "oxygens_on_one_Si": 2, "O_O_bonds": 0}, "structure_from_the_learned_potentials": {"cell_angstrom": [10.5, 10.5, 29.0], "elements": "O O O O Si O O Si O Si O Si O O O O O Si Si O O Si Si Si O Si O O O Si O O O Si Si O O O Si O Si O O Si O Si O O Si O O O O O Si O O O O O O Si O Si Si O O O Si O O Si O O Hf O O O O O Hf O Hf Hf O O O Hf Hf O Hf Hf O O Hf Hf O O O O O O O O O Hf O O Hf Hf O O O O O O O Hf O O O Hf Hf Hf O Hf Hf O O O Hf O O O Hf O O O Hf O Hf O Hf O Sm O O B O B O O O B B O O Sm O O B B O O", "tags": "11101010110011101010101001111111010100000111000000000001100111001111000111221212221211212222211111112212122121221211212111211122221221122111212211111111111111111111", "positions_angstrom": [[2.577, 6.028, 11.58], [7.653, 8.372, 9.722], [9.837, 2.23, 12.219], [5.884, 2.443, 5.646], [0.742, 1.633, 11.652], [0.564, 1.267, 5.561], [7.121, 1.868, 12.13], [8.22, 1.629, 8.446], [0.088, 5.228, 11.387], [3.735, 5.393, 10.628], [4.979, 0.571, 7.411], [3.121, 4.092, 7.829], [6.358, 9.963, 11.585], [0.46, 9.337, 9.814], [0.582, 7.834, 11.965], [8.508, 2.124, 5.406], [9.012, 9.537, 11.603], [9.2, 8.319, 6.023], [1.463, 8.283, 9.113], [8.0, 7.351, 5.417], [5.699, 1.134, 9.854], [5.835, 0.018, 8.664], [7.543, 8.943, 11.229], [1.862, 1.843, 8.923], [3.276, 1.653, 5.777], [4.34, 7.818, 9.205], [8.536, 1.824, 9.979], [3.174, 4.956, 9.184], [8.709, 6.138, 9.744], [1.095, 6.479, 11.172], [8.178, 4.032, 11.19], [1.005, 6.808, 9.599], [7.012, 6.582, 7.694], [8.986, 5.39, 11.15], [3.934, 6.487, 6.316], [2.959, 8.516, 9.694], [9.583, 1.3, 7.643], [5.411, 6.386, 5.622], [4.66, 1.943, 6.596], [0.157, 7.94, 5.374], [6.974, 6.236, 6.093], [0.841, 0.065, 12.1], [3.178, 1.977, 9.878], [8.436, 2.472, 11.436], [1.915, 0.639, 7.832], [9.534, 1.0, 6.039], [1.792, 3.168, 7.961], [2.84, 7.321, 5.457], [8.152, 7.243, 8.654], [7.395, 0.229, 8.258], [2.162, 9.77, 5.571], [4.149, 7.168, 7.757], [7.429, 4.682, 5.775], [3.195, 5.057, 6.541], [1.643, 8.293, 5.954], [4.536, 1.499, 12.117], [4.762, 6.638, 10.28], [9.048, 9.944, 5.772], [7.467, 2.858, 7.688], [7.194, 7.78, 12.284], [4.176, 4.002, 11.356], [5.926, 1.009, 11.451], [4.41, 3.12, 7.685], [1.981, 0.748, 6.186], [3.492, 2.508, 11.389], [0.683, 1.736, 10.023], [5.366, 9.046, 9.054], [2.053, 2.448, 12.174], [7.337, 3.072, 6.08], [9.196, 7.953, 7.626], [1.437, 8.235, 7.551], [0.105, 9.309, 11.399], [6.051, 8.977, 17.605], [9.483, 8.944, 17.736], [2.215, 0.429, 23.198], [0.463, 6.827, 23.622], [0.761, 9.91, 15.692], [2.219, 9.676, 21.614], [7.525, 8.707, 19.875], [5.716, 9.683, 21.61], [9.214, 0.43, 23.196], [5.716, 7.156, 21.811], [9.372, 9.806, 19.491], [5.715, 0.433, 23.195], [9.109, 3.747, 17.906], [1.993, 5.803, 17.471], [5.715, 1.906, 21.805], [0.086, 2.275, 18.232], [7.467, 8.27, 22.094], [7.466, 4.387, 23.567], [5.715, 5.682, 23.199], [0.467, 3.015, 22.096], [3.967, 4.386, 23.571], [0.354, 3.295, 19.97], [7.088, 4.085, 16.506], [0.616, 7.204, 18.112], [8.743, 3.545, 15.177], [4.006, 5.652, 19.426], [2.684, 0.494, 16.616], [9.293, 6.49, 18.332], [0.466, 4.385, 23.567], [9.216, 7.151, 21.801], [7.826, 5.934, 16.076], [7.469, 6.83, 23.621], [5.688, 0.447, 16.363], [7.466, 3.019, 22.093], [2.216, 7.148, 21.808], [0.678, 0.521, 19.153], [3.964, 8.268, 22.098], [9.258, 4.889, 19.558], [7.466, 9.637, 23.569], [0.464, 9.635, 23.565], [7.332, 5.58, 19.723], [2.216, 1.898, 21.806], [3.975, 0.426, 18.957], [3.925, 8.582, 19.988], [3.964, 6.828, 23.626], [4.354, 1.545, 17.244], [9.217, 1.901, 21.807], [0.523, 4.082, 15.164], [3.928, 3.194, 19.998], [2.37, 4.597, 19.473], [3.965, 3.019, 22.096], [2.242, 4.365, 16.164], [5.805, 2.929, 17.784], [2.335, 9.828, 19.458], [2.215, 5.679, 23.2], [5.715, 4.434, 21.612], [3.965, 1.578, 23.622], [3.967, 9.636, 23.571], [5.61, 9.674, 19.503], [7.465, 1.58, 23.62], [9.213, 9.679, 21.611], [1.993, 3.207, 17.864], [5.574, 4.419, 19.384], [9.217, 4.428, 21.61], [0.466, 1.576, 23.625], [0.709, 5.821, 19.679], [9.553, 8.941, 15.735], [0.525, 8.54, 19.9], [9.215, 5.681, 23.194], [6.599, 0.854, 19.418], [0.467, 8.264, 22.093], [2.218, 4.427, 21.615], [7.243, 7.037, 17.997], [8.856, 7.852, 14.061], [3.796, 2.964, 15.829], [6.476, 9.852, 16.573], [7.504, 2.992, 19.956], [4.521, 4.011, 15.171], [8.639, 6.034, 12.643], [10.358, 2.05, 16.229], [0.026, 7.205, 16.055], [7.596, 1.745, 19.395], [1.802, 9.988, 16.578], [3.686, 5.064, 14.944], [7.623, 9.592, 15.903], [9.474, 5.718, 14.848], [8.807, 1.237, 18.909], [5.935, 5.371, 17.589], [8.201, 7.3, 13.033], [9.993, 3.125, 15.527], [1.894, 8.972, 17.618], [5.846, 3.9, 14.984]]}, "structure_after_r2SCAN": {"cell_angstrom": [10.5, 10.5, 29.0], "elements": "O O O O Si O O Si O Si O Si O O O O O Si Si O O Si Si Si O Si O O O Si O O O Si Si O O O Si O Si O O Si O Si O O Si O O O O O Si O O O O O O Si O Si Si O O O Si O O Si O O Hf O O O O O Hf O Hf Hf O O O Hf Hf O Hf Hf O O Hf Hf O O O O O O O O O Hf O O Hf Hf O O O O O O O Hf O O O Hf Hf Hf O Hf Hf O O O Hf O O O Hf O O O Hf O Hf O Hf O Sm O O B O B O O O B B O O Sm O O B B O O", "tags": "11101010110011101010101001111111010100000111000000000001100111001111000111221212221211212222211111112212122121221211212111211122221221122111212211111111111111111111", "positions_angstrom": [[2.55, 5.986, 11.58], [7.668, 8.343, 9.765], [9.834, 2.236, 12.21], [5.884, 2.443, 5.646], [0.753, 1.648, 11.649], [0.564, 1.267, 5.561], [7.118, 1.894, 12.106], [8.22, 1.629, 8.446], [0.027, 5.264, 11.429], [3.723, 5.38, 10.631], [4.979, 0.571, 7.411], [3.121, 4.092, 7.829], [6.4, 9.937, 11.62], [0.462, 9.332, 9.82], [0.605, 7.849, 11.981], [8.508, 2.124, 5.406], [9.043, 9.525, 11.651], [9.2, 8.319, 6.023], [1.459, 8.272, 9.121], [8.0, 7.351, 5.417], [5.697, 1.101, 9.875], [5.835, 0.018, 8.664], [7.588, 8.9, 11.294], [1.862, 1.843, 8.923], [3.276, 1.653, 5.777], [4.342, 7.815, 9.211], [8.557, 1.604, 9.989], [3.165, 4.953, 9.181], [8.731, 6.119, 9.693], [1.07, 6.478, 11.202], [8.264, 3.894, 10.861], [1.006, 6.801, 9.618], [7.012, 6.582, 7.694], [8.941, 5.307, 11.074], [3.934, 6.487, 6.316], [2.96, 8.516, 9.687], [9.583, 1.3, 7.643], [5.411, 6.386, 5.622], [4.66, 1.943, 6.596], [0.157, 7.94, 5.374], [6.974, 6.236, 6.093], [0.874, 0.083, 12.082], [3.178, 1.964, 9.876], [8.453, 2.391, 11.368], [1.915, 0.639, 7.832], [9.534, 1.0, 6.039], [1.792, 3.168, 7.961], [2.84, 7.321, 5.457], [8.152, 7.243, 8.654], [7.395, 0.229, 8.258], [2.162, 9.77, 5.571], [4.149, 7.168, 7.757], [7.429, 4.682, 5.775], [3.195, 5.057, 6.541], [1.643, 8.293, 5.954], [4.532, 1.466, 12.112], [4.746, 6.63, 10.284], [9.048, 9.944, 5.772], [7.467, 2.858, 7.688], [7.269, 7.744, 12.35], [4.194, 3.987, 11.333], [5.935, 0.974, 11.474], [4.41, 3.12, 7.685], [1.981, 0.748, 6.186], [3.505, 2.496, 11.391], [0.68, 1.765, 10.018], [5.376, 9.034, 9.038], [2.059, 2.469, 12.161], [7.337, 3.072, 6.08], [9.196, 7.953, 7.626], [1.437, 8.235, 7.551], [0.125, 9.315, 11.414], [5.477, 8.053, 17.99], [9.107, 7.964, 18.136], [1.773, -0.566, 23.58], [0.021, 5.833, 24.004], [0.407, 8.956, 16.097], [1.776, 8.681, 21.996], [7.085, 7.764, 20.236], [5.274, 8.688, 21.992], [8.772, -0.565, 23.578], [5.274, 6.161, 22.193], [8.952, 8.826, 19.887], [5.273, -0.562, 23.576], [8.597, 2.758, 18.268], [1.549, 4.866, 17.773], [5.273, 0.911, 22.186], [-0.394, 1.292, 18.608], [7.024, 7.275, 22.476], [7.024, 3.392, 23.949], [5.273, 4.687, 23.581], [0.025, 2.02, 22.478], [3.524, 3.392, 23.953], [-0.129, 2.308, 20.336], [6.684, 3.094, 16.849], [0.175, 6.221, 18.483], [8.301, 2.577, 15.463], [3.56, 4.647, 19.753], [2.375, -0.532, 17.002], [8.876, 5.462, 18.641], [0.023, 3.39, 23.949], [8.774, 6.156, 22.183], [7.364, 4.959, 16.291], [7.026, 5.835, 24.003], [5.358, -0.486, 16.691], [7.024, 2.025, 22.475], [1.773, 6.153, 22.19], [0.238, -0.452, 19.519], [3.522, 7.273, 22.48], [8.8, 3.909, 19.926], [7.024, 8.642, 23.951], [0.022, 8.64, 23.947], [6.892, 4.616, 20.081], [1.773, 0.903, 22.188], [3.523, -0.547, 19.377], [3.476, 7.597, 20.371], [3.521, 5.833, 24.008], [4.014, 0.537, 17.681], [8.774, 0.906, 22.188], [0.062, 3.16, 15.512], [3.495, 2.197, 20.348], [1.932, 3.594, 19.862], [3.523, 2.024, 22.478], [1.772, 3.386, 16.542], [5.453, 1.949, 18.162], [1.899, 8.846, 19.857], [1.773, 4.684, 23.581], [5.273, 3.439, 21.994], [3.523, 0.583, 24.004], [3.525, 8.642, 23.953], [5.161, 8.694, 19.913], [7.022, 0.585, 24.002], [8.771, 8.684, 21.993], [1.468, 2.261, 18.242], [5.158, 3.445, 19.745], [8.774, 3.433, 21.992], [0.023, 0.582, 24.007], [0.283, 4.842, 20.035], [9.182, 8.036, 16.134], [0.093, 7.552, 20.284], [8.773, 4.686, 23.575], [6.086, -0.097, 19.714], [0.024, 7.27, 22.475], [1.776, 3.432, 21.997], [6.808, 6.129, 18.248], [8.625, 7.22, 14.278], [3.367, 1.996, 16.356], [6.021, 8.855, 16.967], [7.049, 1.994, 20.345], [4.071, 2.965, 15.575], [8.333, 5.702, 12.552], [9.895, 1.117, 16.582], [-0.475, 6.258, 16.36], [7.116, 0.762, 19.745], [1.455, 8.996, 16.982], [3.209, 3.968, 15.236], [7.164, 8.435, 16.366], [8.99, 4.834, 14.969], [8.335, 0.236, 19.296], [5.527, 4.367, 17.917], [8.071, 6.96, 13.104], [9.547, 2.195, 15.862], [1.488, 7.982, 18.014], [5.392, 2.841, 15.362]]}, "notes_on_the_results": {"known_limit": "Where our DFT code holds a lanthanide's 4f shell in the core, it uses pslibrary's PAW files with an added f projector. That projector was set by agreement with VASP, so a repeat in VASP isn't wholly independent. "}, "run_times": ["melt and quench of 2 cells with the learned potential PET-MAD, 64 runs (164 atoms): 2,184 to 7,458 s each on 4 vCPUs (AMD EPYC, Intel Xeon).", "r²SCAN relaxation in our DFT code, 128 runs (164 atoms): 127 to 865 s each on 16 vCPUs (AMD EPYC, Intel Xeon).", "HSE06 single point in our DFT code, 4 runs (164 atoms): 640 to 742 s each on 16 vCPUs (AMD EPYC, Intel Xeon)."]}